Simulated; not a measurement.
{"formula": "HfTiZn4", "space_group": "Pmmm", "property": "relaxed structure and formation energy", "method": {"name": "r²SCAN", "program": "dft", "known_error": "On alloys and other crystals with few anions or none in our tests, it missed measured formation enthalpies by 0.05 eV per atom and volumes by 1.5% on average. Its competing phases and elements may have used any of our builds. Put on one zero, their energies agreed within 0.13 meV per atom in nine of ten, but about one magnetic run in fifty ended in another state."}, "notes": ["A learned potential took the relaxation's first steps, and DFT finished it. No distortion of lower symmetry was looked for, except any that an order of spins or orbitals brings, so the crystal may be unstable against one.", "The values with spin–orbit coupling rest on a further run, with no atom moved and the spins started along c. All the others leave it out.", "The hull is built from a list of measured and predicted phases of these elements, in the same method. Most of those were relaxed by a learned potential and then loosely by DFT, which in a few left the potential's cell as it was.", "In our tests the cohesive energies of 22 transition metals missed by 0.4 eV per atom on average, and a compound carries its elements' errors in proportion.", "The states at the Fermi level are averaged over about 0.1 eV.", "A label such as Zn1 counts that element's sites, in the structure's order.", "The formation energy is relative to hcp Hf, ω-Ti (lower in r²SCAN than its usual form) and hcp Zn.", "Our list of phases has no other structure of this formula, so none was compared.", "r²SCAN can give a metal moments that are too large, or that the real one lacks, and can choose the wrong order."], "structure": {"cell": {"a": 3.007, "b": 4.261, "c": 7.386}, "sites": [["Hf", "1a", 0, 0, 0], ["Ti", "1g", 0, 0.5, 0.5], ["Zn", "2s", 0.5, 0, 0.3375], ["Zn", "2t", 0.5, 0.5, 0.1714]], "relaxed_in": "r²SCAN", "before_relaxation": {"source": "a calculated one from the Alexandria database", "space_group": "Pmmm", "cell": {"a": 3.006, "b": 4.313, "c": 7.481}, "sites": [["Hf", "1a", 0, 0, 0], ["Ti", "1g", 0, 0.5, 0.5], ["Zn", "2s", 0.5, 0, 0.3378], ["Zn", "2t", 0.5, 0.5, 0.172]]}}, "values": {"formation_energy_eV_per_atom": -0.243, "energy_above_hull_meV_per_atom": 49, "cohesive_energy_eV_per_atom": 3.07, "band_gap_eV": 0.0, "states_at_fermi_level_per_eV_per_atom": 0.65, "unenhanced_sommerfeld_coefficient_mJ_per_K2_per_mol_of_atoms": 1.53, "density_g_per_cm3": 8.56, "volume_Å3_per_atom": 15.78, "magnetic_order": "antiferromagnetic", "kind_of_order_is_decided_in_this_method": true, "net_moment_μB_per_formula_unit": 0.0, "formation_energy_with_spin_orbit_eV_per_atom": -0.243, "band_gap_with_spin_orbit_eV": 0.0, "states_at_fermi_level_with_spin_orbit_per_eV_per_atom": 0.65, "dimensions_of_bonding": 3, "is_polar": false, "nearest_neighbours_Å": {"Zn–Zn": 2.4, "Ti–Zn": 2.86, "Hf–Zn": 2.9}, "neighbours": {"Hf": "12 Zn (8 at 2.90 and 4 at 2.91 Å) and 2 Hf at 3.01 Å", "Ti": "12 Zn (4 at 2.86 and 8 at 2.87 Å) and 2 Ti at 3.01 Å", "Zn1": "5 Zn (1 at 2.40, 2 at 2.46 and 2 at 3.01 Å), 4 Ti at 2.87 Å and 2 Hf at 2.91 Å", "Zn2": "5 Zn (2 at 2.46, 1 at 2.53 and 2 at 3.01 Å), 2 Ti at 2.86 Å and 4 Hf at 2.90 Å"}, "lowest_mixture_of_other_formulas": [{"formula": "HfTi3Zn8", "space_group": "P3m1", "share_of_atoms": 0.667, "formation_energy_eV_per_atom": -0.294, "structure_is_from": "Alexandria"}, {"formula": "HfZn2", "space_group": "Fd-3m", "share_of_atoms": 0.333, "formation_energy_eV_per_atom": -0.288, "structure_is_from": "the Materials Project"}], "energy_above_that_mixture_meV_per_atom": 49}, "run_times": {"relaxation_and_ground_state": ["The learned potential PET-MAD, first guess at the structure, which DFT may not use (6 atoms): 13 s on 4 vCPUs (Intel Xeon).", "r²SCAN single point, 12 runs: from 6 s (6 atoms, 336 k-points, light settings) to 32 s (6 atoms, 960 k-points, spin-polarised) on 4 vCPUs (AMD EPYC), summing to 3.7 min.", "r²SCAN single point, 4 runs (spin-polarised): from 16 s (12 atoms, 480 k-points) to 33 s (24 atoms, 96 k-points, light settings) on 16 vCPUs, summing to 97 s.", "r²SCAN relaxation, 4 runs (spin-polarised): from 8 s (6 atoms, 392 k-points, 5 steps) to 46 s (12 atoms, 480 k-points, 4 steps) on 16 vCPUs, summing to 1.7 min.", "r²SCAN single point, 4 runs (12 atoms, spin-polarised, light settings): from 65 s (189 k-points) to 2.5 min (168 k-points) on 4 vCPUs (AMD EPYC), summing to 6.7 min.", "r²SCAN single point with band energies (12 atoms, 480 k-points, bands at 210 k-points, spin-polarised): 60 s on 16 vCPUs (Intel Xeon).", "r²SCAN single point with density of states (12 atoms, 112 k-points, 896-point k-mesh for the density of states, spin-polarised): 19 s on 16 vCPUs (AMD EPYC).", "r²SCAN+SOC single point with density of states (12 atoms, 112 k-points, 896-point k-mesh for the density of states): 4.2 min on 16 vCPUs (Intel Xeon).", "Together these used 3.1 vCPU-hours."]}}